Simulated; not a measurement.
{"formula": "MnGeO3", "space_group": "Pbca", "property": "relaxed structure and ground state", "method": {"name": "BLYP", "program": "dft", "in_general": "The crystal is relaxed with density functional theory in a plane-wave PAW code, using BLYP, a GGA functional, with spin. DFT starts from a learned potential's guess (PET-MAD or PET-OMat) where that lies near the starting structure, and from the starting structure too where the guess goes far. A few collinear magnetic orders are tried wherever a moment survives, and the relaxation keeps the starting symmetry unless such an order lowers it. All this is at 0 K, for perfectly ordered crystals, without zero-point energy, spin–orbit coupling, a Hubbard U or long-range dispersion forces."}, "values": {"volume_Å3_per_atom": 13.24, "density_g_per_cm3": 4.4, "formation_energy_eV_per_atom": -1.586, "band_gap_eV": 0.45, "least_direct_gap_eV": 0.46, "magnetic_order": "antiferromagnetic", "net_spin_moment_μB_per_formula_unit": 0.0, "largest_atomic_spin_moment_μB": 4.08}, "structure": {"cell": {"a": 5.606, "b": 19.705, "c": 9.592}, "sites": [["Mn", "8c", 0.1184, 0.1237, 0.1438], ["Mn", "8c", 0.1255, 0.1238, 0.5004], ["Ge", "8c", 0.0703, 0.7276, 0.6604], ["Ge", "8c", 0.2074, 0.0267, 0.8352], ["O", "8c", 0.0576, 0.682, 0.1626], ["O", "8c", 0.0731, 0.6868, 0.4964], ["O", "8c", 0.1019, 0.553, 0.6905], ["O", "8c", 0.1867, 0.57, 0.9838], ["O", "8c", 0.1441, 0.1938, 0.7187], ["O", "8c", 0.2075, 0.5643, 0.3388]], "relaxed_in": "BLYP", "starting_structure": "a calculated one from the Materials Project", "before_relaxation": {"space_group": "Pbca", "cell": {"a": 5.474, "b": 19.251, "c": 9.21}, "sites": [["Mn", "8c", 0.1404, 0.1235, 0.1537], ["Mn", "8c", 0.1486, 0.1225, 0.5171], ["Ge", "8c", 0.0368, 0.7293, 0.6567], ["Ge", "8c", 0.1989, 0.0273, 0.8374], ["O", "8c", 0.0247, 0.6803, 0.16], ["O", "8c", 0.0458, 0.6894, 0.4887], ["O", "8c", 0.1146, 0.555, 0.6852], ["O", "8c", 0.1773, 0.5692, 0.9854], ["O", "8c", 0.1793, 0.1936, 0.7212], ["O", "8c", 0.1948, 0.5635, 0.3398]]}}, "notes_on_the_results": {"notes": ["Relaxed MnGeO₃: space group Pbca, 80 atoms in the primitive cell, 13.24 Å³ per atom, 4.40 g/cm³", "Neighbours: Mn1 has 6 O at 2.12 to 2.41 Å [MnO₆ octahedron, uneven bonds, angles 78 to 102°]. Mn2 has 6 O (4 at 2.05 to 2.19 and 2 at 2.51 to 2.76 Å) [MnO₆ octahedron, uneven bonds, angles 70 to 109°]. Ge1 and Ge2 have 4 O at 1.76 to 1.83 Å [GeO₄ tetrahedron, angles 96 to 118°]. O1 and O6 have 1 Ge at 1.78 to 1.79 Å and 3 Mn at 2.16 to 2.41 Å. O2 and O4 have 1 Ge at 1.76 to 1.77 Å and 2 Mn at 2.05 to 2.16 Å. O3 and O5 have 2 Ge at 1.80 to 1.83 Å (125 to 130° apart) and 1 Mn at 2.51 to 2.76 Å. The shortest Mn–Ge distance is 3.07 Å, Mn–Mn 3.09 Å and Ge–Ge 3.24 Å.", "Formation energy: −1.586 eV per atom, from α-Mn (space group I-43m, taken as ferrimagnetic, unlike the real metal), Ge (space group Fd-3m) and O₂ molecules.", "Magnetism: antiferromagnetic, with no net moment. Spins are opposed in all of the Mn1–Mn2 pairs at 3.09 Å and in all at 3.16 Å. The moments within atomic spheres, whose radii are about 0.4 of each atom's shortest bond and so grow with it, are Mn1 ±4.08, Mn2 ±3.97 μB.", "This is the lowest state found from 82 collinear starts. On the structure relaxed from parallel spins, rougher runs with fewer k-points give the states these energies in meV per Mn, by the share of pairs that are opposed: this order (all of Mn1–Mn2 at 3.16 Å, none of Mn1–Mn1 at 3.43 Å, all of Mn2–Mn2 at 5.08 Å and none of Mn1–Mn2 at 5.15 Å), −35; all of Mn1–Mn2 at 3.16 Å, none of Mn1–Mn1 at 3.43 Å, all of Mn2–Mn2 at 5.08 Å and all of Mn1–Mn2 at 5.15 Å, −35; all of Mn1–Mn2 at 3.16 Å, none of Mn1–Mn1 at 3.43 Å, half of Mn2–Mn2 at 5.08 Å and half of Mn1–Mn2 at 5.15 Å, −34; parallel, 0. With each relaxed and with the full k-points, this state lies 39 meV per Mn below parallel spins. The list leaves out further states, from −34 up.", "Band gap (BLYP): 0.45 eV, indirect, from the zone-boundary point k = (0, 0, 0.5) to Γ. The least direct gap is 0.46 eV, at Γ. Here k is in the reciprocal axes of the conventional cell."]}, "run_times": {"this_calculation": ["The learned potential PET-OMat, first guess at the structure, which DFT may not use (80 atoms): 13 s on 4 vCPUs (AMD EPYC).", "BLYP single point, 89 runs (spin-polarised): from 16 s (80 atoms, 12 k-points, light settings) to 7.1 min (80 atoms, 40 k-points) on 16 vCPUs, summing to 98 min.", "BLYP relaxation, 4 runs (80 atoms, 24 k-points, spin-polarised): from 55 s to 7.2 min (both of those: 5 steps) on 16 vCPUs, summing to 12 min.", "BLYP single point with band energies, 2 runs (80 atoms, 48 k-points, spin-polarised): 4.8 min (bands at 8 k-points) and 12 min (bands at 45 k-points) on 16 vCPUs (Intel Xeon).", "Together these used 34 vCPU-hours."]}}